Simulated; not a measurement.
{"formula": "CaH2", "space_group": "Pnma", "property": "the cohesive energy", "method": {"name": "diffusion Monte Carlo on cohesion, starting from the crystal as relaxed in r²SCAN", "program": "QMCPACK 4.4.0; Quantum ESPRESSO 7.5", "as_run": ["QMCPACK calculated the energy by diffusion Monte Carlo, with the nodes of LDA's orbitals, for the structure that r²SCAN relaxed, and moved no atom."], "by_quantity": ["cohesive energy: diffusion Monte Carlo"], "in_general": "Fixed-node diffusion Monte Carlo on LDA's orbitals with ccECP pseudopotentials, extrapolated from two supercells and two time steps, without vibrations or spin–orbit coupling. In our tests this set-up missed twelve simple crystals' measurements without zero-point energy (Goldzak et al., 2022) by 0.05 eV per atom on average and 0.12 at most. r²SCAN's average was 0.06. This set-up missed some compounds of Ti or later groups' metals by up to 0.8. Quantum ESPRESSO gives the crystal's orbitals and size corrections, and QMCPACK its energy. The free atoms are QMCPACK's on PySCF's orbitals, or PySCF's alone for H, Li, Be, Na and Mg. Our own scripts extrapolate the energies.", "caveats": ["The error is that of the walks' statistics and of the extrapolation from two supercells to an endless crystal, with an allowance for the fixed nodes and the pseudopotentials. That allowance, 0.06 eV per atom, mostly cancels between two forms of one formula. But a run scatters by about 0.02, or about its statistical error where that is larger, and such scatter doesn't cancel."]}, "notes": ["QMCPACK calculated the energy by diffusion Monte Carlo, with the nodes of LDA's orbitals, for the structure that r²SCAN relaxed, and moved no atom.", "The error is that of the walks' statistics and of the extrapolation from two supercells to an endless crystal, with an allowance for the fixed nodes and the pseudopotentials. That allowance, 0.06 eV per atom, mostly cancels between two forms of one formula. But a run scatters by about 0.02, or about its statistical error where that is larger, and such scatter doesn't cancel. The statistical error is a chosen aim, which longer walks would lower."], "values": {"cohesive_energy_by_diffusion_Monte_Carlo_in_eV_per_atom": 2.8, "correction_by_diffusion_Monte_Carlo_to_the_cohesive_energy_in_eV_per_atom": -0.12}, "structure": {"cell": {"a": 5.888, "b": 3.555, "c": 6.759}, "sites": [["Ca", "4c", 0.2392, 0.25, 0.1111], ["H", "4c", 0.3557, 0.25, 0.4278], ["H", "4c", 0.4737, 0.25, 0.8238]], "relaxed_in": "r²SCAN", "starting_structure": "a measured one from the Crystallography Open Database"}, "notes_on_the_results": {"notes": ["Cohesive energy by diffusion Monte Carlo: 2.80 ± 0.07 eV per atom, from free atoms with the same pseudopotentials, without zero-point motion.", "r²SCAN itself gives 2.92 eV per atom, so the correction by diffusion Monte Carlo is −0.12 ± 0.07.", "The walks were in supercells of 24 and 72 atoms at a time step of 0.025 Ha⁻¹, and in the smaller at 0.05 too. Their cohesive energies were first corrected in LDA, by −0.049 and +0.001 eV per atom for their k-points, and by −0.257 and −0.086 for their size, after Kwee, Zhang and Krakauer (2008). The extrapolation to an endless crystal then changes the larger's by +0.008, and that to no time step by −0.013. The walks' statistics alone give an error of 0.013."], "on_the_method": {"uncertainty_of_the_calculation": {"cohesive energy": "0.07 eV per atom"}}}, "run_times": {"this_calculation": ["Quantum ESPRESSO, LDA ground states without and with the KZK finite-size correction (12 atoms, 96 k-points, 350 Ry cutoff): 2.6 min on 16 vCPUs (Intel Xeon)."]}}